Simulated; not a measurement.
{"formula": "ZrNi5Al4", "space_group": "P4/mmm", "property": "plasma frequency and Fermi velocity", "method": {"name": "r²SCAN", "program": "The DFT code and BoltzTraP2 26.3.1", "known_error": "In our tests on 28 metals, its plasma frequencies missed the measured ones by 13% in the median and were mostly too high, most of all in the magnets Fe and FeSn, at 1.7 and 2.6 times the measured."}, "notes": ["BoltzTraP2 interpolated the bands from 1020 irreducible k-points. The sums over the Fermi surface are at 300 K, without spin–orbit coupling. The plasma frequency is Drude's, unscreened. All electrons are taken to have one mean free path λ, which isn't calculated. Correlations that make electrons heavier are left out.", "These are the figures of the magnetic order that is given, and can change much with that order."], "caution": "The crystal's structure or ground state is in some doubt; see the notes after the results.", "values": {"plasma_frequency_eV": 6.03, "rms_fermi_velocity_1e5_m_per_s": 5.56, "resistivity_times_mean_free_path_1e-16_ohm_m2": 8.07, "lowest_plasma_frequency_eV": 4.68, "highest_plasma_frequency_eV": 6.61, "resistivity_times_mean_free_path_along_best_axis_1e-16_ohm_m2": 6.86, "resistivity_times_mean_free_path_along_worst_axis_1e-16_ohm_m2": 12.5, "spin_polarisation_of_current_percent": 4}, "structure": {"cell": {"a": 2.889, "c": 15.056}, "sites": [["Zr", "1a", 0, 0, 0], ["Ni", "1d", 0.5, 0.5, 0.5], ["Ni", "2h", 0.5, 0.5, 0.1274], ["Ni", "2h", 0.5, 0.5, 0.3133], ["Al", "2g", 0, 0, 0.2173], ["Al", "2g", 0, 0, 0.4063]], "relaxed_in": "r²SCAN", "starting_structure": "a calculated one from the Alexandria database"}, "ground_state": {"method": "r²SCAN", "program": "dft", "energy_above_hull_meV_per_atom": 59, "magnetic_order": "ferromagnetic", "kind_of_order_is_decided_in_this_method": false}, "notes_on_the_results": {"notes": ["The plasma frequency is 6.61 eV in the ab plane and 4.68 along c, with a root mean square of 6.03.", "The resistivity times λ is 6.86 × 10⁻¹⁶ Ω m² in the ab plane and 12.5 along c, with a harmonic mean of 8.07.", "The mean plasma frequency is 4.36 eV for the majority spin and 4.17 eV for the minority spin, which add in squares. In these sums the two spins have 0.30 and 0.27 states per eV and atom, with root-mean-square velocities of 5.56 and 5.56 × 10⁵ m/s. With one relaxation time, the current's spin polarisation is 4%, in favour of the majority spin.", "The remaining notes are on the crystal's structure and ground state.", "The magnetic order is undecided, since the lowest states are too close to rank with confidence. DFT often gives a metal weak moments that the real one lacks, so this one's may not be real."]}, "run_times": {"this_property": ["r²SCAN single point with band energies, 8 runs (10 atoms, 676 k-points, spin-polarised): from 16 s (bands at 77 k-points) to 45 s (bands at 510 k-points) on 16 vCPUs, summing to 3.6 min.", "BoltzTraP2, band interpolation and Boltzmann transport, 4 runs (10 atoms, 14 bands): from 18 s (162 irreducible k-points) to 28 s (1,020 irreducible k-points) on 4 vCPUs (AMD EPYC), summing to 86 s.", "Together these used 64 vCPU-minutes."]}}